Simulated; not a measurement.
{"formula": "Li2MgBr4", "space_group": "Cmmm", "property": "phonon spectrum", "method": {"name": "harmonic phonons by finite displacements in r²SCAN", "program": "The DFT code for the forces and phonopy 4.13 for the interpolation, with our own scripts for the force constants and sums", "known_error": "In our tests of r²SCAN on insulators without moments, the highest optical frequency at Γ, without any longitudinal shift, was typically 1.3% from the measured one (91 crystals) and the entropy at 298 K 1.2% (62), with nine in ten within about 6 and 4%, but one soft polar mode was 30% too low."}, "notes": ["The force constants are from frozen waves at 9 distinct wavevectors, on a superlattice that is at least 13 Å across.", "The LO–TO splitting is from Born charges and ε∞ found by perturbation theory with r²SCAN.", "The optical frequencies at Γ are without the shift of the longitudinal modes.", "The sums over the modes are given whether or not the crystal survives to each temperature, and leave out anharmonicity and thermal expansion.", "An instability between the calculated wavevectors could be missed, as could a weak one to a uniform strain.", "The Debye temperature is that of a Debye spectrum with the same mean frequency, and can lie far from the usual one, which rests on the sound waves.", "The dispersion's lines are in the reciprocal axes of the conventional cell, and run from Γ up to the wave that doubles the primitive cell. A point with * is interpolated, which is least sure for the lowest branches, and can make a real mode imaginary. At ζ = 0 the longitudinal modes have their shift for that direction.", "Wavevectors q are in the reciprocal axes of the conventional cell. After ≡ comes the shortest equivalent one.", "The remaining notes are on the crystal's structure and ground state.", "The gap of a halide in r²SCAN is typically 25 to 35% too narrow, by our tests."], "caution": "The crystal's structure or ground state is in some doubt; see the notes after the results.", "structure": {"cell": {"a": 7.791, "b": 11.025, "c": 3.864}, "sites": [["Li", "4e", 0.25, 0.25, 0], ["Mg", "2c", 0.5, 0, 0.5], ["Br", "4g", 0.2615, 0, 0], ["Br", "4j", 0, 0.2579, 0.5]], "relaxed_in": "r²SCAN", "starting_structure": "a calculated one from the Materials Project"}, "values": {"has_imaginary_modes": false, "highest_frequency_cm-1": 343, "optical_frequencies_at_gamma_cm-1": [67, 72, 79, 84, 86, 101, 121, 130, 145, 154, 161, 163, 181, 186, 202, 202, 317, 339], "highest_longitudinal_frequency_at_gamma_cm-1": 343, "frequencies_at_zone_boundary_cm-1": {"q = (1/2, 1/2, 0)": [33, 34, 61, 62, 68, 84, 88, 98, 103, 115, 119, 141, 171, 171, 173, 193, 195, 201, 283, 299, 336], "q = (1, 0, 0) ≡ (0, 1, 0)": [45, 47, 56, 65, 66, 83, 86, 102, 106, 116, 122, 139, 144, 165, 177, 180, 201, 251, 261, 267, 313], "q = (0, 0, 1/2)": [63, 80, 89, 95, 97, 103, 105, 105, 105, 117, 130, 135, 153, 165, 182, 188, 195, 222, 233, 273, 300], "q = (1, 0, 1/2)": [70, 72, 76, 81, 82, 90, 92, 100, 119, 124, 132, 143, 144, 172, 178, 189, 193, 197, 202, 318, 340], "q = (1/2, 1/2, 1/2)": [72, 74, 87, 88, 89, 100, 101, 102, 112, 123, 124, 139, 164, 165, 189, 193, 198, 206, 239, 277, 285]}, "dispersion_cm-1": {"(ζ, 0, 0)": {"ζ = 0": [0, 0, 0, 67, 72, 79, 84, 86, 101, 121, 130, 145, 161, 163, 166, 181, 202, 202, 282, 335, 339], "ζ = 1/4*": [18, 22, 32, 67, 72, 83, 83, 88, 103, 121, 126, 144, 164, 165, 174, 178, 202, 203, 287, 330, 332], "ζ = 1/2*": [33, 42, 51, 65, 70, 81, 90, 94, 109, 116, 119, 140, 165, 170, 173, 192, 201, 202, 297, 303, 320], "ζ = 3/4*": [43, 52, 56, 60, 66, 82, 88, 104, 106, 114, 117, 139, 155, 167, 175, 191, 201, 220, 273, 295, 309], "ζ = 1": [45, 47, 56, 65, 66, 83, 86, 102, 106, 116, 122, 139, 144, 165, 177, 180, 201, 251, 261, 267, 313]}, "(0, ζ, 0)": {"ζ = 0": [0, 0, 0, 67, 72, 79, 84, 86, 101, 121, 130, 145, 154, 163, 181, 186, 187, 202, 305, 317, 343], "ζ = 1/4*": [15, 16, 24, 66, 72, 82, 84, 86, 99, 124, 128, 145, 153, 163, 180, 185, 191, 202, 304, 310, 338], "ζ = 1/2*": [29, 30, 45, 62, 70, 83, 86, 90, 99, 124, 126, 143, 151, 164, 179, 182, 201, 205, 293, 299, 326], "ζ = 3/4*": [40, 42, 58, 60, 67, 83, 87, 99, 103, 118, 124, 140, 147, 165, 178, 180, 201, 227, 275, 283, 315], "ζ = 1": [45, 47, 56, 65, 66, 83, 86, 102, 106, 116, 122, 139, 144, 165, 177, 180, 201, 251, 261, 267, 313]}, "(0, 0, ζ)": {"ζ = 0": [0, 0, 0, 67, 72, 79, 84, 86, 101, 121, 130, 145, 154, 161, 181, 186, 189, 202, 314, 317, 339], "ζ = 1/8*": [18, 23, 42, 70, 80, 80, 94, 94, 100, 120, 127, 143, 155, 161, 181, 186, 201, 202, 302, 314, 320], "ζ = 1/4": [38, 47, 76, 78, 85, 93, 99, 106, 113, 118, 121, 140, 158, 160, 182, 188, 197, 231, 267, 277, 312], "ζ = 3/8*": [56, 68, 89, 91, 94, 97, 101, 109, 112, 118, 126, 136, 156, 163, 183, 191, 192, 234, 243, 259, 306], "ζ = 1/2": [63, 80, 89, 95, 97, 103, 105, 105, 105, 117, 130, 135, 153, 165, 182, 188, 195, 222, 233, 273, 300]}}, "density_of_states": {"bin_width_cm-1": 20, "percent_of_modes": [0, 2, 6, 9, 18, 13, 9, 4, 8, 12, 3, 3, 1, 2, 5, 3, 1, 0]}, "mean_frequency_cm-1": 146, "mean_frequency_by_element_cm-1": {"Li": 204, "Mg": 220, "Br": 99}, "debye_temperature_of_the_mean_frequency_K": 281, "widest_gap_cm-1": 0, "zero_point_energy_meV_per_atom": 27.2, "vibrational_free_energy_meV_per_atom": {"50 K": 26, "100 K": 21, "200 K": -1, "298 K": -35, "600 K": -182, "1000 K": -437}, "vibrational_entropy_J_per_K_mol_atoms": {"50 K": 5.0, "100 K": 14.4, "200 K": 28.4, "298 K": 37.6, "600 K": 54.6, "1000 K": 67.2}, "isochoric_heat_capacity_J_per_K_mol_atoms": {"50 K": 9.3, "100 K": 17.3, "200 K": 22.4, "298 K": 23.7, "600 K": 24.6, "1000 K": 24.8}, "isochoric_specific_heat_at_298_K_J_per_g_K": 0.464, "mean_on_site_force_constant_N_per_m": {"Li": 18, "Mg": 76, "Br": 54}, "rms_displacement_along_one_axis_at_298_K_Å": {"Li": 0.192, "Mg": 0.129, "Br": 0.127}, "rms_displacement_along_one_axis_at_0_K_Å": {"Li": 0.114, "Mg": 0.063, "Br": 0.05}, "rms_displacement_by_axis_at_298_K_Å": {"Li": {"a": 0.193, "b": 0.198, "c": 0.184}, "Mg": {"a": 0.141, "b": 0.127, "c": 0.119}, "Br": {"a": 0.13, "b": 0.127, "c": 0.125}}}, "ground_state": {"method": "r²SCAN", "program": "dft", "energy_above_hull_meV_per_atom": 2, "magnetic_order": "none"}, "notes_on_the_results": {"notes": ["The zone's boundary is listed only where a wave doubles the cell. The softest mode there has 89% of its kinetic energy on Br. Mg moves furthest.", "The spectrum has no gap wider than 6 cm⁻¹.", "The remaining notes are on the crystal's structure and ground state.", "Learned potentials relaxed some other structures of this formula and put them higher, and DFT didn't calculate them, so one may still be lower."]}, "run_times": {"this_property": ["r²SCAN single point, 38 runs: from 6 s (7 atoms, 96 k-points) to 22 s (14 atoms, 48 k-points) on 4 vCPUs (AMD EPYC), summing to 9.2 min.", "r²SCAN single point, 13 runs (28 atoms, 24 k-points): 7 to 16 s each on 16 vCPUs (AMD EPYC), summing to 2.4 min.", "r²SCAN DFPT permittivity and Born charges with their ground state (7 atoms, 54 k-points, further k-points of its own for the field's response): 16 s on 4 vCPUs (AMD EPYC).", "phonopy, phonon spectrum and thermal properties from given force constants (7 atoms): 2 s on 4 vCPUs (AMD EPYC).", "phonopy, phonon density of states from given force constants (7 atoms): 2 s on 4 vCPUs (AMD EPYC).", "phonopy, phonon dispersion from given force constants (7 atoms): 1 s on 4 vCPUs (AMD EPYC).", "Together these used 76 vCPU-minutes."]}}